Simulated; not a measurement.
{"formula": "PbO2", "space_group": "Pbcn", "property": "electron–phonon coupling and superconductivity", "method": {"name": "An attempt at harmonic phonons and their coupling to the electrons by linear response in PBEsol, with spin–orbit coupling, and then at the isotropic Eliashberg equations, with an assumed μ* of 0.13, the conventional value (arXiv:cond-mat/9604124), which we take at the phonons' root mean square energy", "program": "dft", "known_error": "In our tests on 11 heavy superconductors it gave 0.4 to 3.4 times the measured transition temperatures, and typically 0.8 times. Those runs had passed the checks that this one failed."}, "notes": ["The second relaxation has no spin–orbit coupling.", "It's in PBEsol since we don't run r²SCAN's linear response with spin–orbit coupling."], "caution": "Some of these results are doubtful; see the notes after them.", "values": {"electron_phonon_coupling_lambda": null, "superconducting_temperature_K": null}, "structure": {"cell": {"a": 5.044, "b": 5.949, "c": 5.479}, "sites": [["Pb", "4c", 0, 0.179, 0.25], ["O", "8d", 0.2325, 0.0958, 0.5722]], "relaxed_in": "r²SCAN", "starting_structure": "a measured one from the Crystallography Open Database"}, "ground_state": {"method": "r²SCAN", "program": "dft", "energy_above_hull_meV_per_atom": 0, "magnetic_order": "none"}, "notes_on_the_results": {"notes": ["No value is given. It is a semimetal or a poor metal, with a plasma energy of 0.3 eV in PBEsol, whose few carriers depend too much on the functional and the mesh. There were 2 runs, in which the phonons' mesh, the k-points and the Fermi surface's mesh stood for supercells of the following widths. At 12, 35 and 94 Å, some phonons came out imaginary between the calculated wavevectors. At 15, 30 and 101 Å, the plasma energy was too low, and λ was 0.010.", "The run's numbers follow all the same. They may be far off.", "The DFT code relaxed the crystal again in PBEsol, where its volume is 0.1% larger. Linear response gave its harmonic phonons and their coupling to the electrons, with spin–orbit coupling, on a mesh that stands for a supercell 15 Å wide. The electrons' smearing of 0.4 eV, with which the phonons were calculated, can hide a weak charge-density wave. For the sums over the Fermi surface, the phonons and their coupling were interpolated onto a much denser mesh.", "Coupling: λ = 0.01, with 0.03 states per eV per atom at PBEsol's Fermi level. The phonons that couple have a logarithmic mean of 14.5 meV and a root mean square of 25.4 meV, so λ⟨ω²⟩ = 7 meV². That product goes inversely as the mass of the atoms that move, so it weighs light atoms most, and compares the strength of scattering only between crystals of like masses. The highest phonon is 73.9 meV.", "Phonons under 19.3 meV give half of λ. By wavevector, the 1% of the zone that couples most strongly gives half. The three lowest of the 36 branches give 17%. By the atoms that move, Pb gives 0.00 and O gives 0.01.", "Transition: the isotropic Eliashberg equations give none down to 0.1 K with an assumed repulsion of μ* = 0.13, or even 0.10.", "The coupling makes the electrons 1 + λ = 1.01 times as heavy, and with that their heat capacity over the temperature is γ = 0.19 mJ/(mol K²) per formula unit. The bands alone give a plasma energy of E = 0.3 eV and a Fermi speed of v = 0.13 × 10⁶ m/s, in the mean over directions. With no isotropic transition, no gap, penetration depth or coherence length is given.", "With an eighth of the points on the mesh for the Fermi surface, λ comes out 66% higher. The density of states on the mesh for the Fermi surface is 35% below the converged one, so λ is probably about as much too low. The figure that is given for the states at the Fermi level is the converged one, and not the mesh's. These numbers are from the run at 15, 30 and 101 Å. At q = (0, 0.5, 0), q = (0, 0.5, 0.5), q = (0.5, 0.5, 0) and q = (0.5, 0.5, 0.5) in the reciprocal axes of the cell that is given, where a distortion would double the primitive cell, the phonons are merely interpolated, so an instability there could be missed. The usual correction of the interpolated phonons, from a finer mesh of k-points, couldn't be had, so they are interpolated plainly, which can put λ a fifth or more off.", "The remaining notes are on the crystal's structure and ground state.", "The ground state's bands, in r²SCAN, touch or overlap only slightly, and that functional can close a real gap."]}, "run_times": {"this_property": ["PBEsol single point, 2 runs (12 atoms): 5 s (54 k-points) and 14 s (504 k-points) on 4 vCPUs (Intel Xeon).", "PBEsol relaxation (12 atoms, 120 k-points, 6 steps): 11 s on 4 vCPUs (Intel Xeon).", "PBEsol relaxation (12 atoms, 240 k-points, 2 steps): 4 s on 16 vCPUs (Intel Xeon).", "PBEsol+SOC DFPT electron–phonon coupling with its ground state, Boltzmann resistivity and Eliashberg equations, stopped early after an imaginary phonon (12 atoms, 216 k-points, 8-point q-mesh): 2.0 h on 60 vCPUs (Intel Xeon).", "PBEsol+SOC DFPT electron–phonon coupling with its ground state, Boltzmann resistivity and Eliashberg equations (12 atoms, 6×6×6 k-mesh, 3×3×3 q-mesh, 20×20×20 fine k- and q-mesh): 15 h on 60 vCPUs (Intel Xeon).", "Together these used 1040 vCPU-hours."]}}